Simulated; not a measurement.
{"formula": "C10H13BiCl2O2", "space_group": "P-1", "property": "electric field gradients and quadrupole couplings", "method": {"name": "r²SCAN+rVV10", "program": "dft", "known_error": "In our tests on 74 crystals, 83 quadrupole couplings of various elements lay typically 10% from the measured ones, and within 25% four times in five, though small ones can be far off."}, "notes": ["The gradients are for atoms at rest. Vzz is the tensor's principal value of largest size. A coupling is the size of eQVzz/h, for the isotope's tabulated quadrupole moment Q (Stone, IAEA, INDC(NDS)-0833, 2021, and for Bi arXiv:2503.19488). A site's number counts its element's sites in the structure's order. The gradients are calculated with harder PAW data than usual, which can change the gradients at elements other than Bi by about a tenth.", "Spin–orbit coupling is left out, which can move the gradients at and beside Bi. In our tests it moved some heavy elements' by next to nothing, and Bi's in Bi₂Se₃ by over half.", "Our tests had no ²H. Where water or a CH₃, NH₃ or NH₄ group turns, a measured coupling is an average, and can be far smaller.", "The remaining notes are on the crystal's structure and ground state.", "In a crystal of molecules, the gap in r²SCAN+rVV10 was typically 35 to 45% narrower than by G₀W₀ in our tests.", "With spin–orbit coupling a gap in r²SCAN+rVV10 is usually too narrow, so it needn't be nearer the real one than the gap without."], "structure": {"cell": {"a": 8.327, "b": 8.783, "c": 9.289, "alpha": 66.95, "beta": 78.52, "gamma": 76.65}, "sites": [["H", "2i", 0.001, 0.5071, 0.2108], ["H", "2i", 0.0271, 0.2864, 0.2541], ["H", "2i", 0.0904, 0.7505, 0.933], ["H", "2i", 0.1128, 0.7957, 0.0988], ["H", "2i", 0.1303, 0.5941, 0.3741], ["H", "2i", 0.1996, 0.3931, 0.1618], ["H", "2i", 0.2401, 0.0278, 0.0524], ["H", "2i", 0.2919, 0.7094, 0.9944], ["H", "2i", 0.3225, 0.4848, 0.3118], ["H", "2i", 0.317, 0.6616, 0.527], ["H", "2i", 0.3717, 0.2846, 0.988], ["H", "2i", 0.3909, 0.5739, 0.7956], ["H", "2i", 0.4177, 0.9526, 0.941], ["C", "2i", 0.0869, 0.3877, 0.2462], ["C", "2i", 0.1711, 0.7929, 0.9834], ["C", "2i", 0.214, 0.4729, 0.4023], ["C", "2i", 0.2658, 0.4191, 0.5628], ["C", "2i", 0.2647, 0.2541, 0.6671], ["C", "2i", 0.2937, 0.0304, 0.9341], ["C", "2i", 0.3015, 0.2058, 0.8206], ["C", "2i", 0.3139, 0.5336, 0.6089], ["C", "2i", 0.345, 0.3216, 0.8679], ["C", "2i", 0.3544, 0.4838, 0.7607], ["Bi", "2i", 0.2257, 0.059, 0.5837], ["O", "2i", 0.1283, 0.35, 0.3996], ["O", "2i", 0.191, 0.9589, 0.8791], ["Cl", "2i", 0.1029, 0.9244, 0.3357], ["Cl", "2i", 0.4692, 0.1486, 0.3109]], "relaxed_in": "r²SCAN+rVV10", "starting_structure": "a measured one from the Crystallography Open Database"}, "values": {"sites": {"H1": {"Vzz_1e21_V_per_m2": 2.58, "asymmetry": 0.09, "isotope": "2H", "quadrupole_coupling_size_MHz": 0.178, "highest_NQR_line_MHz": 0.138}, "H2": {"Vzz_1e21_V_per_m2": 2.66, "asymmetry": 0.11, "isotope": "2H", "quadrupole_coupling_size_MHz": 0.184, "highest_NQR_line_MHz": 0.143}, "H3": {"Vzz_1e21_V_per_m2": 2.69, "asymmetry": 0.1, "isotope": "2H", "quadrupole_coupling_size_MHz": 0.186, "highest_NQR_line_MHz": 0.144}, "H4": {"Vzz_1e21_V_per_m2": 2.54, "asymmetry": 0.1, "isotope": "2H", "quadrupole_coupling_size_MHz": 0.175, "highest_NQR_line_MHz": 0.136}, "H5": {"Vzz_1e21_V_per_m2": 2.47, "asymmetry": 0.08, "isotope": "2H", "quadrupole_coupling_size_MHz": 0.171, "highest_NQR_line_MHz": 0.132}, "H6": {"Vzz_1e21_V_per_m2": 2.6, "asymmetry": 0.09, "isotope": "2H", "quadrupole_coupling_size_MHz": 0.18, "highest_NQR_line_MHz": 0.139}, "H7": {"Vzz_1e21_V_per_m2": 2.44, "asymmetry": 0.09, "isotope": "2H", "quadrupole_coupling_size_MHz": 0.169, "highest_NQR_line_MHz": 0.13}, "H8": {"Vzz_1e21_V_per_m2": 2.58, "asymmetry": 0.09, "isotope": "2H", "quadrupole_coupling_size_MHz": 0.179, "highest_NQR_line_MHz": 0.138}, "H9": {"Vzz_1e21_V_per_m2": 2.5, "asymmetry": 0.09, "isotope": "2H", "quadrupole_coupling_size_MHz": 0.173, "highest_NQR_line_MHz": 0.133}, "H10": {"Vzz_1e21_V_per_m2": 2.72, "asymmetry": 0.07, "isotope": "2H", "quadrupole_coupling_size_MHz": 0.188, "highest_NQR_line_MHz": 0.145}, "H11": {"Vzz_1e21_V_per_m2": 2.7, "asymmetry": 0.07, "isotope": "2H", "quadrupole_coupling_size_MHz": 0.187, "highest_NQR_line_MHz": 0.144}, "H12": {"Vzz_1e21_V_per_m2": 2.74, "asymmetry": 0.05, "isotope": "2H", "quadrupole_coupling_size_MHz": 0.189, "highest_NQR_line_MHz": 0.144}, "H13": {"Vzz_1e21_V_per_m2": 2.52, "asymmetry": 0.1, "isotope": "2H", "quadrupole_coupling_size_MHz": 0.174, "highest_NQR_line_MHz": 0.135}, "C1": {"Vzz_1e21_V_per_m2": 4.75, "asymmetry": 0.03}, "C2": {"Vzz_1e21_V_per_m2": 4.65, "asymmetry": 0.1}, "C3": {"Vzz_1e21_V_per_m2": 4.64, "asymmetry": 0.16}, "C4": {"Vzz_1e21_V_per_m2": 3.4, "asymmetry": 0.35}, "C5": {"Vzz_1e21_V_per_m2": 3.09, "asymmetry": 0.16}, "C6": {"Vzz_1e21_V_per_m2": 4.69, "asymmetry": 0.18}, "C7": {"Vzz_1e21_V_per_m2": 3.41, "asymmetry": 0.32}, "C8": {"Vzz_1e21_V_per_m2": 3.38, "asymmetry": 0.11}, "C9": {"Vzz_1e21_V_per_m2": 3.18, "asymmetry": 0.2}, "C10": {"Vzz_1e21_V_per_m2": 3.79, "asymmetry": 0.08}, "Bi": {"Vzz_1e21_V_per_m2": -144, "asymmetry": 0.32, "Vzz_axis": "towards a neighbouring C", "isotope": "209Bi", "quadrupole_coupling_size_MHz": 1472, "highest_NQR_line_MHz": 243}, "O1": {"Vzz_1e21_V_per_m2": -18.5, "asymmetry": 0.74, "isotope": "17O", "quadrupole_coupling_size_MHz": 11.5, "highest_NQR_line_MHz": 3.16}, "O2": {"Vzz_1e21_V_per_m2": -18.4, "asymmetry": 0.77, "isotope": "17O", "quadrupole_coupling_size_MHz": 11.4, "highest_NQR_line_MHz": 3.14}, "Cl1": {"Vzz_1e21_V_per_m2": 9.46, "asymmetry": 0.08, "isotope": "35Cl", "quadrupole_coupling_size_MHz": 18.7, "highest_NQR_line_MHz": 9.35}, "Cl2": {"Vzz_1e21_V_per_m2": -6.71, "asymmetry": 0.72, "isotope": "35Cl", "quadrupole_coupling_size_MHz": 13.3, "highest_NQR_line_MHz": 7.18}}}, "ground_state": {"method": "r²SCAN+rVV10", "program": "dft", "energy_above_hull_meV_per_atom": 192, "magnetic_order": "none"}, "notes_on_the_results": {"notes": ["By Löwdin's projections, Bi's p orbital along the axis of Vzz holds 0.89 electrons, and the two across it 0.52 each on average. These counts move charge from anions to cations, so they compare only between sites with like neighbours, and to about 0.03 electron. In our tests such counts followed large changes of a gradient, but not always those of about 10%."]}, "run_times": {"this_property": ["r²SCAN+rVV10 single point with electric field gradients (56 atoms, 80 k-points, 800 eV cutoff): 2.4 min on 16 vCPUs (Intel Xeon).", "r²SCAN+rVV10 single point (56 atoms, 80 k-points): 62 s on 16 vCPUs (Intel Xeon).", "Together these used 55 vCPU-minutes."]}}